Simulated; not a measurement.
{"material": "TaPd₂ on β-Ga₂O₃(001)", "family": "contacts to zinc oxide and gallium oxide", "design": {"semiconductor": "beta-Ga2O3", "face": "(001)", "contact": "TaPd2"}, "name": "TaPd₂ on β-Ga₂O₃(001)", "semiconductor": "beta-Ga2O3", "semiconductor_face": "(001)", "contact": "TaPd2", "contact_structure": "relaxed from COD 1523675", "contact_space_group": "Immm", "spin": "none, so any magnetic order is left out", "terminating_element": null, "segregated_element": null, "method": "Periodic cells of alternating semiconductor and contact, each with two interfaces and its own orientation of the contact, which takes the strain. The learned potential PET-MAD chose each cell's endings and arrangement. The DFT code then relaxed all but the semiconductor's middle in r²SCAN (PAW, 480 eV). A barrier joins r²SCAN's Fermi level to the bulk's HSE06 band edges through the electrostatic potential in that middle. It and the interface energy are means of the cell's two interfaces. The interface energy is against the bulk semiconductor and the strained contact, whose strain energy is the learned potential's, at the chemical potentials given, which are in the middle of any range that is left free, and against the pure element for any added atoms. That with no reservoir has each cell at the potentials that favour it least, of those that the two crystals allow. A relaxation has settled once its forces are under 0.12 eV/Å and the next step promises under 0.03 eV, or once they are under 0.35 eV/Å and two steps have gained under 0.03 eV.", "check_against_measurements": {"summary": "This method failed its comparison with measurements on such contacts. Against published electron barriers of 28 contacts on ZnO and β-Ga₂O₃, it was 0.57 eV off (root mean square), and 0.28 eV too low on average. The difference between two contacts was 0.75 eV off, which is worse than the 0.25 eV of predicting none, as it makes barriers vary with the metal far more than measured ones do. Compounds and interface energies are unchecked. That comparison came before the search was made to favour stoichiometric faces, and a rerun of most of its cases was still worse than predicting none. The calculated gaps of ZnO and β-Ga₂O₃ are only 2.50 and 4.19 eV, against a measured 3.35 (as quoted in Allen's thesis, University of Canterbury, 2008) and 4.88 (as quoted by Mock et al., Physical Review B 96, 245205, 2017), so hole barriers are probably too low. So these values are this method's, and aren't known to be a real contact's.", "properties": {}}, "notes": ["every interface is clean and at 0 K; the search lets the outer 3 to 4 Å of each crystal mix, which for a reactive metal can take up most or all of the contact, as that may be only 11 Å thick", "the search is short and can miss the lowest arrangement, and the barriers have no image lowering or band bending", "the k-mesh is shifted to leave out the zone's centre, so states at a band's very edge aren't sampled; a negative barrier means that the Fermi level lies in the band, and its size is rough", "in choosing the cells, any more or less O than a stoichiometric face has was priced at whichever end of the semiconductor's range of chemical potentials favours it least"], "caution": "Some of these results are doubtful; see the notes after them.", "electron_barrier_eV": 0.09, "hole_barrier_eV": 4.1, "hse06_band_gap_eV": 4.19, "interface_energy_J_per_m2": 0.89, "interface_energy_with_no_reservoir_J_per_m2": 1.67, "values_are": "means over the cells", "cells_without_a_result": 0, "barrier_standard_error_eV": 0.19, "barrier_standard_error_is": "from the 0.27 eV by which such a contact's cells usually scatter", "chemical_potentials_against_the_elements_eV": {"Ga": -2.61, "O": -1.74, "Ta": -0.7, "Pd": -0.35}, "cells": [{"contact_face": "(001)", "contact_strains_percent": [3.4, -6.8], "area_angstrom2": 74.5, "formula": "Ga66O105Pd42Ta25", "electron_barrier_eV": 0.06, "hole_barrier_eV": 4.13, "interface_energy_J_per_m2": 0.17, "rough_electron_barriers_at_the_semiconductors_upper_and_lower_faces_from_the_field_in_its_middle_eV": [-0.12, 0.24], "k_mesh": [4, 4, 1], "largest_force_eV_per_angstrom": 0.043, "relaxation_settled": true, "thickest_mixed_layer_angstrom": 1.0, "contact_atoms": 67, "contact_atoms_over_3.6_angstrom_from_the_semiconductors": 39, "structure_from_the_learned_potential": {"lattice_angstrom": [[4.557, 6.128, 0.0], [-7.596, 6.128, 0.0], [-3.478, 1.805, 38.905]], "species": ["Pd", "Pd", "Pd", "Pd", "Pd", "Pd", "Pd", "Pd", "Pd", "Pd", "Pd", "Pd", "Pd", "Pd", "Ga", "Ta", "Ta", "O", "O", "Ta", "Ta", "Ta", "O", "O", "O", "O", "O", "O", "O", "Ga", "Ga", "Ga", "O", "Ga", "O", "O", "O", "Ga", "Ga", "Ga", "Ga", "O", "O", "O", "O", "O", "O", "O", "O", "Ga", "Ga", "Ga", "Ga", "O", "O", "O", "O", "Ga", "Ga", "Ga", "Ga", "O", "O", "O", "O", "O", "O", "O", "O", "Ga", "Ga", "Ga", "Ga", "O", "O", "O", "O", "Ga", "Ga", "Ga", "Ga", "O", "O", "O", "O", "O", "O", "O", "O", "Ga", "Ga", "Ga", "Ga", "O", "O", "O", "O", "Ga", "Ga", "Ga", "Ga", "O", "O", "O", "O", "O", "O", "O", "O", "Ga", "Ga", "Ga", "Ga", "O", "O", "O", "O", "Ga", "Ga", "Ga", "Ga", "O", "O", "O", "O", "O", "O", "O", "O", "Ga", "Ga", "Ga", "Ga", "O", "O", "O", "O", "Ga", "Ga", "Ga", "Ga", "O", "O", "O", "O", "O", "O", "O", "O", "Ga", "Ga", "Ga", "Ga", "O", "O", "O", "O", "Ga", "Ga", "Ga", "Ga", "O", "O", "O", "O", "O", "O", "O", "O", "Ga", "Ga", "Ga", "O", "Ga", "O", "O", "Ga", "Ga", "Ga", "O", "Ga", "O", "O", "O", "O", "O", "O", "O", "O", "Ta", "Ta", "Ta", "Ta", "Ta", "Ta", "Ga", "Pd", "Pd", "Pd", "Pd", "Pd", "Pd", "Pd", "Pd", "Pd", "Pd", "Pd", "Pd", "Pd", "Pd", "Ta", "Ta", "Ta", "Ta", "Ta", "Ta", "Ta", "Pd", "Pd", "Pd", "Pd", "Pd", "Pd", "Pd", "Pd", "Pd", "Pd", "Pd", "Pd", "Pd", "Pd", "Ta", "Ta", "Ta", "Ta", "Ta", "Ta", "Ta"], "cartesian_positions_angstrom": [[2.877, 4.598, -15.911], [-3.677, 3.084, -15.883], [-1.911, 9.872, -15.944], [-2.861, 6.93, -15.902], [0.149, 5.497, -15.793], [-5.6, 7.757, -15.916], [-0.839, 2.46, -15.749], [-4.746, 5.426, -14.657], [0.058, 0.006, -14.638], [-2.027, 4.759, -14.299], [1.331, 3.519, -13.949], [1.85, 7.034, -14.15], [-0.892, 7.54, -14.13], [-3.322, 9.123, -13.793], [-3.804, 3.156, -13.367], [-0.739, 2.36, -13.096], [-3.011, 6.722, -12.797], [-4.875, 6.703, -12.762], [0.0, 0.676, -12.496], [0.065, 5.512, -12.508], [2.847, 5.277, -12.421], [-6.194, 5.276, -12.386], [-4.775, 3.981, -11.826], [-1.051, 3.824, -11.806], [-3.107, 10.24, -11.678], [-2.889, 6.375, -10.918], [-0.004, 6.28, -10.76], [2.968, 6.152, -10.662], [-6.066, 6.004, -10.564], [1.569, 3.472, -10.49], [0.034, 9.469, -10.101], [-3.073, 9.41, -9.994], [1.568, 8.46, -10.036], [-1.413, 3.273, -10.016], [-4.6, 8.422, -10.0], [0.125, 2.288, -9.972], [-1.501, 8.483, -9.896], [-1.508, 6.597, -9.518], [-4.579, 6.587, -9.477], [0.006, 0.43, -9.476], [1.516, 6.545, -9.475], [-1.512, 4.71, -8.884], [1.483, 4.659, -8.864], [-4.458, 4.699, -8.853], [-3.066, 10.792, -8.774], [-3.028, 6.771, -8.193], [3.042, 6.766, -8.146], [0.003, 6.768, -8.162], [-6.068, 6.719, -8.1], [0.022, 4.83, -7.438], [3.016, 4.825, -7.427], [-3.03, 4.84, -7.416], [-1.534, 10.988, -7.362], [-3.029, 2.916, -7.197], [-4.551, 9.038, -7.178], [-0.017, 2.918, -7.181], [-1.514, 9.067, -7.156], [-6.083, 8.088, -6.809], [-3.032, 8.073, -6.798], [0.004, 8.08, -6.8], [-1.52, 1.934, -6.783], [-3.062, 11.344, -6.264], [-4.544, 5.204, -6.279], [1.518, 5.204, -6.283], [-1.511, 5.201, -6.298], [0.001, 7.609, -5.051], [-1.524, 1.475, -5.038], [-3.034, 7.597, -5.051], [-6.078, 7.617, -5.052], [-3.038, 10.878, -4.484], [-4.557, 4.751, -4.484], [1.519, 4.751, -4.484], [-1.519, 4.751, -4.484], [0.0, 3.757, -4.196], [-4.557, 9.885, -4.196], [-3.038, 3.757, -4.196], [-1.519, 9.885, -4.196], [0.0, 1.848, -3.866], [-4.557, 7.976, -3.866], [1.519, 7.976, -3.866], [-1.519, 7.976, -3.866], [-3.038, 12.213, -3.178], [-4.557, 6.085, -3.178], [1.519, 6.085, -3.178], [-1.519, 6.085, -3.178], [0.0, 8.141, -2.462], [-1.519, 2.013, -2.462], [-3.038, 8.141, -2.462], [-6.076, 8.141, -2.462], [0.0, 6.251, -1.775], [3.038, 6.251, -1.775], [-3.038, 6.251, -1.775], [-6.076, 6.251, -1.775], [0.0, 4.341, -1.445], [3.038, 4.341, -1.445], [-3.038, 4.341, -1.445], [-1.519, 10.469, -1.445], [0.0, 9.476, -1.156], [-1.519, 3.348, -1.156], [-3.038, 9.476, -1.156], [1.519, 3.348, -1.156], [0.0, 0.476, -0.616], [-4.557, 6.604, -0.616], [1.519, 6.604, -0.616], [-1.519, 6.604, -0.616], [0.0, 9.008, 0.616], [-1.519, 2.88, 0.616], [-3.038, 9.008, 0.616], [1.519, 2.88, 0.616], [0.0, 0.008, 1.156], [-4.557, 6.136, 1.156], [1.519, 6.136, 1.156], [-1.519, 6.136, 1.156], [0.0, 5.143, 1.445], [3.038, 5.143, 1.445], [-3.038, 5.143, 1.445], [-6.076, 5.143, 1.445], [0.0, 3.233, 1.775], [-4.557, 9.361, 1.775], [-3.038, 3.233, 1.775], [-1.519, 9.361, 1.775], [0.0, 1.343, 2.462], [-4.557, 7.471, 2.462], [1.519, 7.471, 2.462], [-1.519, 7.471, 2.462], [0.0, 9.527, 3.178], [-1.519, 3.399, 3.178], [-3.038, 9.527, 3.178], [1.519, 3.399, 3.178], [0.0, 7.636, 3.866], [-1.519, 1.509, 3.866], [-3.038, 7.636, 3.866], [-6.076, 7.636, 3.866], [0.0, 5.727, 4.196], [3.038, 5.727, 4.196], [-3.038, 5.727, 4.196], [-6.076, 5.727, 4.196], [-4.557, 4.734, 4.484], [-1.519, 4.734, 4.484], [-3.038, 10.861, 4.484], [1.519, 4.734, 4.484], [0.007, 1.86, 5.069], [-4.556, 7.98, 5.071], [1.518, 8.024, 5.049], [-1.522, 8.018, 5.056], [-4.565, 4.305, 6.298], [-1.519, 4.228, 6.264], [-3.042, 10.412, 6.284], [1.524, 4.231, 6.265], [-1.508, 7.534, 6.802], [1.518, 7.554, 6.798], [-4.548, 7.514, 6.822], [0.002, 1.415, 6.829], [0.009, 6.506, 7.07], [3.032, 6.545, 7.149], [-3.019, 6.532, 7.197], [-6.077, 6.556, 7.253], [0.004, 4.594, 7.366], [3.027, 4.62, 7.384], [-1.528, 10.76, 7.411], [-3.028, 4.597, 7.398], [-1.542, 8.894, 8.139], [-3.06, 2.75, 8.159], [-4.564, 8.858, 8.166], [0.036, 2.753, 8.187], [-1.55, 4.748, 8.82], [1.565, 4.81, 8.831], [-3.012, 10.9, 8.872], [-4.558, 4.783, 8.955], [-3.026, 9.04, 9.502], [1.52, 2.935, 9.553], [-0.002, 9.066, 9.557], [-0.092, 7.177, 9.592], [-1.495, 2.985, 9.649], [3.08, 7.221, 9.768], [-3.061, 7.183, 9.903], [1.497, 6.307, 9.882], [-1.547, 6.189, 9.962], [4.524, 6.148, 10.068], [-6.11, 7.161, 10.092], [-4.567, 6.176, 10.166], [-4.528, 9.343, 10.756], [0.089, 3.419, 10.814], [-1.517, 9.269, 10.867], [-3.082, 2.853, 10.902], [-1.518, 5.292, 11.563], [1.079, 6.152, 11.678], [3.94, 5.6, 11.742], [-4.313, 5.622, 11.896], [0.276, 4.477, 12.541], [-4.348, 9.95, 12.573], [1.293, 7.969, 12.628], [-1.444, 8.924, 12.796], [-2.697, 5.476, 13.079], [-0.616, 0.887, 13.199], [-5.472, 6.449, 13.341], [1.313, 2.601, 14.098], [-3.42, 7.814, 14.112], [-1.502, 3.282, 14.171], [-0.639, 6.722, 14.211], [-2.458, 10.864, 14.398], [-4.257, 3.874, 14.405], [2.169, 5.609, 14.375], [-0.447, 0.986, 15.813], [-2.505, 5.483, 15.835], [1.32, 7.865, 15.812], [-5.218, 6.331, 15.884], [0.257, 4.518, 15.875], [-4.408, 9.661, 15.945], [-1.581, 8.721, 15.95], [-4.309, 4.033, 17.268], [-0.576, 6.646, 17.297], [-1.548, 3.185, 17.228], [-2.508, 11.022, 17.279], [-3.444, 7.551, 17.375], [2.266, 5.753, 17.264], [1.293, 2.328, 17.292], [-2.469, 5.366, 18.69], [1.234, 7.962, 18.688], [0.358, 4.483, 18.665], [-5.285, 6.255, 18.737], [-1.575, 8.841, 18.75], [-0.495, 0.979, 18.681], [-4.377, 9.713, 18.725], [-4.34, 4.059, 20.232], [-0.598, 6.668, 20.182], [-1.51, 3.176, 20.138], [-2.548, 11.038, 20.214], [-3.41, 7.528, 20.236], [2.248, 5.758, 20.144], [1.331, 2.32, 20.169], [-1.491, 8.796, 21.753], [-2.516, 5.356, 21.519], [1.262, 7.958, 21.656], [-4.304, 9.627, 21.605], [-5.381, 6.338, 21.659], [0.378, 4.488, 21.431], [-0.563, 1.01, 21.602]]}, "structure_relaxed_in_r2scan": {"lattice_angstrom": [[4.557, 6.128, 0.0], [-7.596, 6.128, 0.0], [-3.444, 1.741, 38.851]], "species": ["Pd", "Pd", "Pd", "Pd", "Pd", "Pd", "Pd", "Pd", "Pd", "Pd", "Pd", "Pd", "Pd", "Pd", "Ga", "Ta", "Ta", "O", "O", "Ta", "Ta", "Ta", "O", "O", "O", "O", "O", "O", "O", "Ga", "Ga", "Ga", "O", "Ga", "O", "O", "O", "Ga", "Ga", "Ga", "Ga", "O", "O", "O", "O", "O", "O", "O", "O", "Ga", "Ga", "Ga", "Ga", "O", "O", "O", "O", "Ga", "Ga", "Ga", "Ga", "O", "O", "O", "O", "O", "O", "O", "O", "Ga", "Ga", "Ga", "Ga", "O", "O", "O", "O", "Ga", "Ga", "Ga", "Ga", "O", "O", "O", "O", "O", "O", "O", "O", "Ga", "Ga", "Ga", "Ga", "O", "O", "O", "O", "Ga", "Ga", "Ga", "Ga", "O", "O", "O", "O", "O", "O", "O", "O", "Ga", "Ga", "Ga", "Ga", "O", "O", "O", "O", "Ga", "Ga", "Ga", "Ga", "O", "O", "O", "O", "O", "O", "O", "O", "Ga", "Ga", "Ga", "Ga", "O", "O", "O", "O", "Ga", "Ga", "Ga", "Ga", "O", "O", "O", "O", "O", "O", "O", "O", "Ga", "Ga", "Ga", "Ga", "O", "O", "O", "O", "Ga", "Ga", "Ga", "Ga", "O", "O", "O", "O", "O", "O", "O", "O", "Ga", "Ga", "Ga", "O", "Ga", "O", "O", "Ga", "Ga", "Ga", "O", "Ga", "O", "O", "O", "O", "O", "O", "O", "O", "Ta", "Ta", "Ta", "Ta", "Ta", "Ta", "Ga", "Pd", "Pd", "Pd", "Pd", "Pd", "Pd", "Pd", "Pd", "Pd", "Pd", "Pd", "Pd", "Pd", "Pd", "Ta", "Ta", "Ta", "Ta", "Ta", "Ta", "Ta", "Pd", "Pd", "Pd", "Pd", "Pd", "Pd", "Pd", "Pd", "Pd", "Pd", "Pd", "Pd", "Pd", "Pd", "Ta", "Ta", "Ta", "Ta", "Ta", "Ta", "Ta"], "cartesian_positions_angstrom": [[2.809, 4.758, -15.863], [-3.714, 3.076, -15.874], [-1.931, 9.926, -15.876], [-2.851, 6.928, -15.844], [0.06, 5.748, -15.798], [-5.613, 7.819, -15.826], [-0.905, 2.468, -15.734], [-4.756, 5.446, -14.61], [0.05, 0.084, -14.63], [-2.028, 4.746, -14.295], [1.125, 3.688, -14.065], [1.791, 7.133, -14.056], [-0.943, 7.692, -14.057], [-3.534, 9.085, -13.915], [-3.838, 3.251, -13.353], [-0.764, 2.389, -13.059], [-2.991, 6.709, -12.803], [-4.864, 6.675, -12.705], [-0.03, 0.702, -12.476], [-0.014, 5.598, -12.549], [2.812, 5.23, -12.421], [-6.241, 5.314, -12.388], [-4.776, 4.015, -11.794], [-1.019, 3.828, -11.737], [-3.095, 10.236, -11.641], [-2.933, 6.392, -10.842], [-0.012, 6.269, -10.717], [2.966, 6.158, -10.638], [-6.086, 6.03, -10.549], [1.613, 3.479, -10.489], [0.034, 9.476, -10.104], [-3.061, 9.414, -9.987], [1.57, 8.48, -9.964], [-1.398, 3.277, -9.989], [-4.581, 8.429, -9.889], [0.144, 2.303, -9.91], [-1.489, 8.495, -9.823], [-1.51, 6.602, -9.52], [-4.549, 6.574, -9.532], [-0.005, 0.438, -9.492], [1.51, 6.547, -9.49], [-1.51, 4.708, -8.833], [1.496, 4.676, -8.796], [-4.47, 4.699, -8.821], [-3.059, 10.792, -8.74], [-3.016, 6.757, -8.14], [3.046, 6.77, -8.115], [0.001, 6.771, -8.127], [-6.063, 6.718, -8.081], [0.032, 4.848, -7.436], [3.013, 4.841, -7.43], [-3.026, 4.859, -7.416], [-1.534, 11.004, -7.382], [-3.028, 2.937, -7.12], [-4.551, 9.061, -7.083], [-0.01, 2.939, -7.1], [-1.516, 9.084, -7.082], [-6.078, 8.081, -6.819], [-3.032, 8.076, -6.798], [0.004, 8.088, -6.801], [-1.516, 1.942, -6.782], [-3.059, 11.358, -6.24], [-4.546, 5.211, -6.256], [1.52, 5.232, -6.247], [-1.506, 5.21, -6.267], [0.002, 7.627, -5.026], [-1.523, 1.494, -5.013], [-3.033, 7.611, -5.024], [-6.078, 7.63, -5.028], [-3.038, 10.878, -4.484], [-4.557, 4.751, -4.484], [1.519, 4.751, -4.484], [-1.519, 4.751, -4.484], [0.0, 3.757, -4.196], [-4.557, 9.885, -4.196], [-3.038, 3.757, -4.196], [-1.519, 9.885, -4.196], [0.0, 1.848, -3.866], [-4.557, 7.976, -3.866], [1.519, 7.976, -3.866], [-1.519, 7.976, -3.866], [-3.038, 12.213, -3.178], [-4.557, 6.085, -3.178], [1.519, 6.085, -3.178], [-1.519, 6.085, -3.178], [0.0, 8.141, -2.462], [-1.519, 2.013, -2.462], [-3.038, 8.141, -2.462], [-6.076, 8.141, -2.462], [0.0, 6.251, -1.775], [3.038, 6.251, -1.775], [-3.038, 6.251, -1.775], [-6.076, 6.251, -1.775], [0.0, 4.341, -1.445], [3.038, 4.341, -1.445], [-3.038, 4.341, -1.445], [-1.519, 10.469, -1.445], [0.0, 9.476, -1.156], [-1.519, 3.348, -1.156], [-3.038, 9.476, -1.156], [1.519, 3.348, -1.156], [0.0, 0.476, -0.616], [-4.557, 6.604, -0.616], [1.519, 6.604, -0.616], [-1.519, 6.604, -0.616], [0.0, 9.008, 0.616], [-1.519, 2.88, 0.616], [-3.038, 9.008, 0.616], [1.519, 2.88, 0.616], [0.0, 0.008, 1.156], [-4.557, 6.136, 1.156], [1.519, 6.136, 1.156], [-1.519, 6.136, 1.156], [0.0, 5.143, 1.445], [3.038, 5.143, 1.445], [-3.038, 5.143, 1.445], [-6.076, 5.143, 1.445], [0.0, 3.233, 1.775], [-4.557, 9.361, 1.775], [-3.038, 3.233, 1.775], [-1.519, 9.361, 1.775], [0.0, 1.343, 2.462], [-4.557, 7.471, 2.462], [1.519, 7.471, 2.462], [-1.519, 7.471, 2.462], [0.0, 9.527, 3.178], [-1.519, 3.399, 3.178], [-3.038, 9.527, 3.178], [1.519, 3.399, 3.178], [0.0, 7.636, 3.866], [-1.519, 1.509, 3.866], [-3.038, 7.636, 3.866], [-6.076, 7.636, 3.866], [0.0, 5.727, 4.196], [3.038, 5.727, 4.196], [-3.038, 5.727, 4.196], [-6.076, 5.727, 4.196], [-4.557, 4.734, 4.484], [-1.519, 4.734, 4.484], [-3.038, 10.861, 4.484], [1.519, 4.734, 4.484], [0.006, 1.849, 5.039], [-4.555, 7.968, 5.043], [1.517, 8.004, 5.018], [-1.522, 7.996, 5.033], [-4.569, 4.292, 6.264], [-1.516, 4.213, 6.24], [-3.043, 10.4, 6.256], [1.531, 4.225, 6.237], [-1.51, 7.517, 6.809], [1.51, 7.541, 6.792], [-4.548, 7.51, 6.822], [0.001, 1.423, 6.83], [0.004, 6.476, 6.986], [3.036, 6.532, 7.069], [-3.025, 6.502, 7.112], [-6.079, 6.535, 7.166], [0.007, 4.568, 7.377], [3.031, 4.603, 7.386], [-1.525, 10.742, 7.407], [-3.03, 4.566, 7.4], [-1.56, 8.888, 8.1], [-3.109, 2.744, 8.094], [-4.556, 8.854, 8.134], [0.082, 2.757, 8.141], [-1.552, 4.72, 8.802], [1.567, 4.824, 8.788], [-3.019, 10.9, 8.828], [-4.568, 4.773, 8.9], [-3.021, 9.03, 9.52], [1.527, 2.932, 9.568], [-0.004, 9.05, 9.544], [-0.098, 7.158, 9.493], [-1.482, 3.026, 9.784], [3.089, 7.254, 9.673], [-3.046, 7.152, 9.804], [1.511, 6.337, 9.833], [-1.525, 6.173, 9.967], [4.514, 6.162, 10.018], [-6.099, 7.137, 10.004], [-4.552, 6.17, 10.13], [-4.519, 9.348, 10.728], [0.117, 3.383, 10.803], [-1.512, 9.226, 10.839], [-3.104, 2.815, 10.865], [-1.512, 5.217, 11.515], [1.042, 6.172, 11.592], [3.88, 5.64, 11.669], [-4.297, 5.616, 11.838], [0.301, 4.531, 12.594], [-4.368, 9.965, 12.592], [1.28, 7.906, 12.655], [-1.461, 8.94, 12.823], [-2.7, 5.43, 13.046], [-0.635, 0.892, 13.137], [-5.449, 6.411, 13.334], [1.313, 2.527, 14.088], [-3.431, 7.759, 14.101], [-1.502, 3.235, 14.149], [-0.68, 6.751, 14.166], [-2.466, 10.877, 14.317], [-4.246, 3.873, 14.383], [2.164, 5.618, 14.313], [-0.474, 0.968, 15.781], [-2.488, 5.465, 15.805], [1.284, 7.848, 15.801], [-5.247, 6.324, 15.861], [0.271, 4.505, 15.828], [-4.398, 9.692, 15.868], [-1.588, 8.757, 15.893], [-4.294, 4.02, 17.262], [-0.594, 6.65, 17.246], [-1.566, 3.191, 17.236], [-2.478, 10.994, 17.27], [-3.45, 7.555, 17.306], [2.272, 5.737, 17.241], [1.27, 2.343, 17.257], [-2.485, 5.401, 18.658], [1.252, 7.905, 18.668], [0.343, 4.519, 18.639], [-5.305, 6.293, 18.695], [-1.552, 8.791, 18.711], [-0.504, 0.963, 18.64], [-4.384, 9.686, 18.671], [-4.327, 4.082, 20.206], [-0.601, 6.628, 20.192], [-1.53, 3.225, 20.135], [-2.544, 11.011, 20.17], [-3.419, 7.519, 20.209], [2.257, 5.705, 20.16], [1.288, 2.362, 20.147], [-1.477, 8.788, 21.642], [-2.54, 5.375, 21.584], [1.299, 7.942, 21.631], [-4.34, 9.639, 21.546], [-5.404, 6.335, 21.636], [0.349, 4.483, 21.497], [-0.559, 1.003, 21.59]]}}, {"contact_face": "(101)", "contact_strains_percent": [6.6, 2.1], "area_angstrom2": 55.9, "formula": "Ga48O72Pd31Ta17", "electron_barrier_eV": 0.11, "hole_barrier_eV": 4.07, "interface_energy_J_per_m2": 1.6, "rough_electron_barriers_at_the_semiconductors_upper_and_lower_faces_from_the_field_in_its_middle_eV": [0.32, -0.09], "k_mesh": [4, 4, 1], "largest_force_eV_per_angstrom": 0.111, "relaxation_settled": true, "thickest_mixed_layer_angstrom": 2.5, "contact_atoms": 48, "contact_atoms_over_3.6_angstrom_from_the_semiconductors": 28, "structure_from_the_learned_potential": {"lattice_angstrom": [[4.557, 6.128, 0.0], [-4.557, 6.128, 0.0], [3.506, 0.07, 37.163]], "species": ["Ta", "Ta", "Ta", "Pd", "Pd", "Pd", "Pd", "Pd", "Pd", "Ga", "Ta", "Ta", "Pd", "Ga", "O", "O", "O", "Ga", "Ta", "O", "O", "O", "Ga", "Ga", "Ga", "O", "O", "O", "O", "O", "O", "Ga", "Ga", "Ga", "O", "O", "O", "Ga", "Ga", "Ga", "O", "O", "O", "O", "O", "O", "Ga", "Ga", "Ga", "O", "O", "O", "Ga", "Ga", "Ga", "O", "O", "O", "O", "O", "O", "Ga", "Ga", "Ga", "O", "O", "O", "Ga", "Ga", "Ga", "O", "O", "O", "O", "O", "O", "Ga", "Ga", "Ga", "O", "O", "O", "Ga", "Ga", "Ga", "O", "O", "O", "O", "O", "O", "Ga", "Ga", "Ga", "O", "O", "O", "Ga", "Ga", "Ga", "O", "O", "O", "O", "O", "O", "Ga", "Ga", "Ga", "O", "O", "O", "Ga", "Ga", "Ga", "O", "O", "O", "O", "O", "O", "Ga", "Ga", "Ga", "O", "O", "O", "Ga", "Ga", "Ga", "O", "O", "O", "Ta", "Ta", "Pd", "Pd", "Pd", "Pd", "Pd", "Pd", "Ta", "Ta", "Ta", "Pd", "Pd", "Pd", "Pd", "Pd", "Pd", "Ta", "Ta", "Ta", "Pd", "Pd", "Pd", "Pd", "Pd", "Pd", "Ta", "Ta", "Ta", "Pd", "Pd", "Pd", "Pd", "Pd", "Pd"], "cartesian_positions_angstrom": [[0.04, 6.474, -15.075], [0.032, 2.398, -15.041], [-0.034, 10.538, -14.952], [-1.787, 4.468, -14.307], [2.55, 6.507, -14.066], [-1.904, 8.493, -13.961], [-3.845, 6.534, -13.393], [0.646, 8.55, -13.151], [0.762, 4.205, -12.908], [-1.435, 2.484, -12.713], [-0.926, 6.31, -12.553], [3.296, 4.836, -12.28], [-2.813, 4.535, -11.824], [-2.806, 8.379, -11.549], [3.07, 5.922, -10.72], [-0.208, 6.211, -10.696], [-2.984, 6.537, -10.672], [0.163, 9.429, -10.318], [-0.405, 4.052, -10.222], [-1.539, 8.602, -10.096], [-0.118, 2.253, -10.02], [1.544, 8.333, -9.912], [1.506, 6.569, -9.577], [-0.004, 0.37, -9.514], [-1.584, 6.865, -9.33], [1.087, 4.693, -9.122], [-1.595, 4.724, -8.902], [0.051, 10.778, -8.819], [3.002, 6.64, -8.159], [-0.082, 6.767, -8.072], [-3.082, 6.784, -8.075], [-3.048, 4.821, -7.441], [3.138, 4.833, -7.39], [-0.013, 4.904, -7.335], [-1.545, 9.074, -7.22], [-0.056, 2.957, -7.206], [1.515, 9.057, -7.123], [3.013, 8.045, -6.849], [-0.017, 8.123, -6.784], [1.47, 2.019, -6.792], [-1.546, 5.205, -6.277], [0.031, 11.346, -6.254], [1.555, 5.151, -6.317], [3.038, 7.602, -5.069], [-0.009, 7.603, -5.045], [-3.042, 7.648, -5.05], [-1.519, 4.751, -4.484], [0.0, 10.878, -4.484], [1.519, 4.751, -4.484], [-1.519, 9.885, -4.196], [0.0, 3.757, -4.196], [1.519, 9.885, -4.196], [-1.519, 7.976, -3.866], [0.0, 1.848, -3.866], [1.519, 7.976, -3.866], [-1.519, 6.085, -3.178], [0.0, 12.213, -3.178], [1.519, 6.085, -3.178], [3.038, 8.141, -2.462], [0.0, 8.141, -2.462], [-3.038, 8.141, -2.462], [3.038, 6.251, -1.775], [0.0, 6.251, -1.775], [-3.038, 6.251, -1.775], [3.038, 4.341, -1.445], [0.0, 4.341, -1.445], [-3.038, 4.341, -1.445], [-1.519, 3.348, -1.156], [0.0, 9.476, -1.156], [1.519, 3.348, -1.156], [-1.519, 6.604, -0.616], [0.0, 0.476, -0.616], [1.519, 6.604, -0.616], [-1.519, 2.88, 0.616], [0.0, 9.008, 0.616], [1.519, 2.88, 0.616], [-1.519, 6.136, 1.156], [0.0, 0.008, 1.156], [1.519, 6.136, 1.156], [3.038, 5.143, 1.445], [0.0, 5.143, 1.445], [-3.038, 5.143, 1.445], [-1.519, 9.361, 1.775], [0.0, 3.233, 1.775], [1.519, 9.361, 1.775], [-1.519, 7.471, 2.462], [0.0, 1.343, 2.462], [1.519, 7.471, 2.462], [-1.519, 3.399, 3.178], [0.0, 9.527, 3.178], [1.519, 3.399, 3.178], [3.038, 7.636, 3.866], [0.0, 7.636, 3.866], [-3.038, 7.636, 3.866], [3.038, 5.727, 4.196], [0.0, 5.727, 4.196], [-3.038, 5.727, 4.196], [-1.519, 4.734, 4.484], [0.0, 10.861, 4.484], [1.519, 4.734, 4.484], [-1.518, 8.017, 5.037], [-0.004, 1.885, 5.026], [1.523, 8.003, 5.027], [-1.525, 4.295, 6.295], [-0.01, 10.452, 6.289], [1.536, 4.346, 6.301], [1.514, 7.474, 6.748], [0.012, 1.365, 6.753], [-1.52, 7.547, 6.79], [-3.028, 6.567, 7.126], [-0.014, 6.571, 7.156], [3.046, 6.584, 7.228], [0.005, 4.693, 7.434], [-3.058, 4.687, 7.445], [3.056, 4.654, 7.484], [0.049, 2.73, 8.05], [1.461, 8.814, 8.062], [-1.509, 8.856, 8.127], [-1.534, 4.769, 8.87], [0.04, 10.891, 8.887], [1.5, 4.781, 8.898], [-1.52, 2.846, 9.123], [1.509, 2.859, 9.458], [-0.005, 8.897, 9.469], [-3.0, 7.142, 9.905], [-0.052, 7.02, 10.013], [3.108, 7.209, 10.042], [1.532, 6.028, 10.367], [0.107, 12.178, 10.368], [-1.578, 5.99, 10.46], [-1.524, 9.399, 10.656], [1.585, 9.139, 10.669], [-0.08, 3.155, 10.709], [-1.511, 2.538, 11.811], [3.268, 4.428, 12.158], [-3.092, 4.867, 12.359], [1.308, 6.414, 12.836], [1.301, 2.49, 12.869], [4.001, 6.689, 13.456], [-0.667, 4.506, 13.567], [-0.489, 8.56, 13.642], [-2.366, 6.557, 14.281], [2.082, 8.614, 14.495], [2.055, 4.476, 14.59], [0.292, 10.718, 15.144], [0.221, 2.47, 15.357], [0.228, 6.522, 15.35], [-1.671, 4.545, 16.174], [-1.64, 8.547, 16.175], [2.93, 6.57, 16.13], [1.041, 4.499, 17.086], [1.058, 8.618, 17.006], [-3.494, 6.543, 16.971], [-0.767, 10.643, 17.788], [-0.814, 2.485, 17.908], [-0.802, 6.54, 17.933], [-2.699, 4.536, 18.767], [-2.694, 8.559, 18.735], [1.892, 6.564, 18.712], [0.004, 4.512, 19.672], [0.03, 8.608, 19.556], [0.019, 0.411, 19.582], [2.755, 4.49, 20.363], [-1.871, 2.49, 20.495], [-1.86, 6.546, 20.514], [0.807, 10.6, 21.4], [0.814, 2.462, 21.303], [0.844, 6.599, 21.268]]}, "structure_relaxed_in_r2scan": {"lattice_angstrom": [[4.557, 6.128, 0.0], [-4.557, 6.128, 0.0], [3.414, 0.045, 37.156]], "species": ["Ta", "Ta", "Ta", "Pd", "Pd", "Pd", "Pd", "Pd", "Pd", "Ga", "Ta", "Ta", "Pd", "Ga", "O", "O", "O", "Ga", "Ta", "O", "O", "O", "Ga", "Ga", "Ga", "O", "O", "O", "O", "O", "O", "Ga", "Ga", "Ga", "O", "O", "O", "Ga", "Ga", "Ga", "O", "O", "O", "O", "O", "O", "Ga", "Ga", "Ga", "O", "O", "O", "Ga", "Ga", "Ga", "O", "O", "O", "O", "O", "O", "Ga", "Ga", "Ga", "O", "O", "O", "Ga", "Ga", "Ga", "O", "O", "O", "O", "O", "O", "Ga", "Ga", "Ga", "O", "O", "O", "Ga", "Ga", "Ga", "O", "O", "O", "O", "O", "O", "Ga", "Ga", "Ga", "O", "O", "O", "Ga", "Ga", "Ga", "O", "O", "O", "O", "O", "O", "Ga", "Ga", "Ga", "O", "O", "O", "Ga", "Ga", "Ga", "O", "O", "O", "O", "O", "O", "Ga", "Ga", "Ga", "O", "O", "O", "Ga", "Ga", "Ga", "O", "O", "O", "Ta", "Ta", "Pd", "Pd", "Pd", "Pd", "Pd", "Pd", "Ta", "Ta", "Ta", "Pd", "Pd", "Pd", "Pd", "Pd", "Pd", "Ta", "Ta", "Ta", "Pd", "Pd", "Pd", "Pd", "Pd", "Pd", "Ta", "Ta", "Ta", "Pd", "Pd", "Pd", "Pd", "Pd", "Pd"], "cartesian_positions_angstrom": [[0.043, 6.526, -15.061], [0.006, 2.435, -15.043], [-0.034, 10.571, -14.96], [-1.82, 4.533, -14.28], [2.563, 6.557, -14.012], [-1.932, 8.504, -13.929], [-3.824, 6.499, -13.391], [0.632, 8.583, -13.15], [0.738, 4.201, -12.851], [-1.473, 2.54, -12.705], [-0.91, 6.332, -12.528], [3.343, 4.816, -12.303], [-2.815, 4.548, -11.785], [-2.763, 8.404, -11.539], [3.1, 5.899, -10.719], [-0.22, 6.206, -10.673], [-2.98, 6.549, -10.655], [0.187, 9.404, -10.31], [-0.396, 4.017, -10.228], [-1.519, 8.596, -10.054], [-0.124, 2.246, -9.952], [1.543, 8.305, -9.818], [1.537, 6.533, -9.612], [0.003, 0.357, -9.516], [-1.579, 6.852, -9.313], [1.105, 4.71, -9.072], [-1.574, 4.754, -8.866], [0.059, 10.779, -8.783], [3.018, 6.644, -8.135], [-0.106, 6.783, -8.028], [-3.083, 6.79, -8.048], [-3.036, 4.835, -7.444], [3.139, 4.848, -7.392], [-0.014, 4.926, -7.358], [-1.545, 9.1, -7.152], [-0.057, 2.973, -7.149], [1.52, 9.077, -7.058], [3.014, 8.047, -6.858], [-0.014, 8.135, -6.782], [1.471, 2.029, -6.792], [-1.542, 5.209, -6.253], [0.031, 11.353, -6.234], [1.55, 5.169, -6.295], [3.039, 7.618, -5.052], [-0.007, 7.624, -5.023], [-3.041, 7.661, -5.031], [-1.519, 4.751, -4.484], [0.0, 10.878, -4.484], [1.519, 4.751, -4.484], [-1.519, 9.885, -4.196], [0.0, 3.757, -4.196], [1.519, 9.885, -4.196], [-1.519, 7.976, -3.866], [0.0, 1.848, -3.866], [1.519, 7.976, -3.866], [-1.519, 6.085, -3.178], [0.0, 12.213, -3.178], [1.519, 6.085, -3.178], [3.038, 8.141, -2.462], [0.0, 8.141, -2.462], [-3.038, 8.141, -2.462], [3.038, 6.251, -1.775], [0.0, 6.251, -1.775], [-3.038, 6.251, -1.775], [3.038, 4.341, -1.445], [0.0, 4.341, -1.445], [-3.038, 4.341, -1.445], [-1.519, 3.348, -1.156], [0.0, 9.476, -1.156], [1.519, 3.348, -1.156], [-1.519, 6.604, -0.616], [0.0, 0.476, -0.616], [1.519, 6.604, -0.616], [-1.519, 2.88, 0.616], [0.0, 9.008, 0.616], [1.519, 2.88, 0.616], [-1.519, 6.136, 1.156], [0.0, 0.008, 1.156], [1.519, 6.136, 1.156], [3.038, 5.143, 1.445], [0.0, 5.143, 1.445], [-3.038, 5.143, 1.445], [-1.519, 9.361, 1.775], [0.0, 3.233, 1.775], [1.519, 9.361, 1.775], [-1.519, 7.471, 2.462], [0.0, 1.343, 2.462], [1.519, 7.471, 2.462], [-1.519, 3.399, 3.178], [0.0, 9.527, 3.178], [1.519, 3.399, 3.178], [3.038, 7.636, 3.866], [0.0, 7.636, 3.866], [-3.038, 7.636, 3.866], [3.038, 5.727, 4.196], [0.0, 5.727, 4.196], [-3.038, 5.727, 4.196], [-1.519, 4.734, 4.484], [0.0, 10.861, 4.484], [1.519, 4.734, 4.484], [-1.516, 7.997, 5.023], [-0.001, 1.866, 5.007], [1.524, 7.984, 5.012], [-1.515, 4.278, 6.266], [0.006, 10.426, 6.267], [1.543, 4.322, 6.278], [1.525, 7.465, 6.754], [0.022, 1.355, 6.752], [-1.511, 7.536, 6.799], [-3.017, 6.541, 7.07], [-0.004, 6.545, 7.099], [3.058, 6.547, 7.153], [0.014, 4.668, 7.442], [-3.038, 4.662, 7.449], [3.069, 4.631, 7.483], [0.053, 2.716, 8.022], [1.495, 8.797, 8.056], [-1.486, 8.85, 8.114], [-1.516, 4.751, 8.824], [0.061, 10.885, 8.849], [1.513, 4.773, 8.867], [-1.494, 2.82, 9.158], [1.534, 2.866, 9.47], [0.027, 8.903, 9.488], [-2.977, 7.152, 9.854], [-0.037, 7.027, 9.983], [3.111, 7.154, 9.985], [1.542, 6.031, 10.38], [0.128, 12.204, 10.346], [-1.569, 5.998, 10.46], [-1.489, 9.446, 10.641], [1.622, 9.143, 10.674], [-0.074, 3.122, 10.639], [-1.459, 2.612, 11.869], [3.301, 4.426, 12.186], [-3.094, 4.939, 12.289], [1.321, 6.421, 12.828], [1.318, 2.584, 12.887], [4.008, 6.738, 13.411], [-0.68, 4.54, 13.552], [-0.544, 8.577, 13.717], [-2.409, 6.575, 14.284], [2.057, 8.621, 14.512], [2.047, 4.527, 14.604], [0.27, 10.763, 15.122], [0.178, 2.487, 15.36], [0.218, 6.52, 15.353], [-1.686, 4.572, 16.152], [-1.688, 8.527, 16.192], [2.907, 6.587, 16.131], [1.009, 4.496, 17.122], [1.005, 8.646, 17.0], [-3.536, 6.56, 16.993], [-0.838, 10.645, 17.789], [-0.885, 2.494, 17.913], [-0.854, 6.556, 17.957], [-2.754, 4.55, 18.751], [-2.738, 8.568, 18.734], [1.838, 6.571, 18.71], [-0.075, 4.527, 19.669], [-0.038, 8.645, 19.565], [-0.07, 0.393, 19.59], [2.666, 4.499, 20.396], [-1.96, 2.515, 20.499], [-1.965, 6.544, 20.536], [0.701, 10.608, 21.456], [0.715, 2.476, 21.315], [0.76, 6.637, 21.264]]}}], "notes_on_the_results": {"notes": ["in cells 1 and 2 one or more of the contact's atoms have at least four O neighbours, as in their oxide, which the mixed layer's thickness can miss; the barrier is that of this reacted interface", "in cell 1 the two interfaces together hold much more O than the semiconductor's formula gives, as the search could add and remove atoms; a real contact with less O to draw on could have another barrier", "at electron barriers under 0.31 eV the Fermi level is inside r²SCAN's own conduction band, whose electrons may hold the barrier up", "in 1 of its 2 cells the two crystals have mixed, so the interface isn't abrupt: the barrier there is that of the mixed layer found, and not of the contact's own crystal and face, and the interface energy includes the heat of that reaction, as far as this thin cell and short search let it go", "the search could add or remove atoms at the chemical potentials given, as if from a reservoir, and the interface energy includes what that gained; had the two crystals been their only source, with pure elements left over, the same cells would give 1.67 J/m², or less if those elements reacted in turn", "the valence edge is the highest level on the k-mesh, without spin–orbit coupling, so the gap and the hole barrier may be a little over this method's converged values"]}, "run_times": ["structure search with the learned potential PET-MAD, 5 runs (168 to 238 atoms): 907 to 1,444 s each on 16 vCPUs (AMD EPYC).", "r²SCAN relaxation, 2 runs (168 to 238 atoms): 547 to 922 s each on 16 vCPUs (AMD EPYC).", "r²SCAN single point (238 atoms): 1,203 s on 60 vCPUs (Intel Xeon).", "r²SCAN single point (168 atoms): 267 s on 16 vCPUs (AMD EPYC)."]}